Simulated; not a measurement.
{"formula": "Mg2FeH6", "space_group": "Fm-3m", "property": "relaxed structure and formation energy", "method": {"name": "r²SCAN", "program": "dft", "known_error": "On compounds other than oxides and halides in our tests, it missed measured formation enthalpies by 0.06 eV per atom and volumes by 1.6% on average. Its competing phases and elements may have used one too. Put on one zero, their energies agreed within 0.13 meV per atom in nine of ten, but about one magnetic run in fifty ended in another state."}, "notes": ["A learned potential took the relaxation's first steps, and DFT finished it. No distortion of lower symmetry was looked for, except any that an order of spins or orbitals brings, so the crystal may be unstable against one.", "The hull is built from a list of measured and predicted phases of these elements, in the same method. Most of those were relaxed by a learned potential and then loosely by DFT, which in a few left the potential's cell as it was.", "In our tests the cohesive energies of 22 transition metals missed by 0.4 eV per atom on average, and a compound carries its elements' errors in proportion.", "The formation energy leaves out zero-point energy, which matters with so much hydrogen.", "Our list of phases has no other structure of this formula, so none was compared.", "The gap in r²SCAN is typically 20 to 30% too narrow, by our tests."], "structure": {"cell": {"a": 6.359}, "sites": [["Mg", "8c", 0.25, 0.25, 0.25], ["Fe", "4a", 0, 0, 0], ["H", "24e", 0.243, 0, 0]], "relaxed_in": "r²SCAN", "before_relaxation": {"source": "a measured one, of the deuterated compound, from the Crystallography Open Database", "space_group": "Fm-3m", "cell": {"a": 6.43}, "sites": [["Mg", "8c", 0.25, 0.25, 0.25], ["Fe", "4a", 0, 0, 0], ["H", "24e", 0.242, 0, 0]]}}, "values": {"formation_energy_eV_per_atom": -0.32, "energy_above_hull_meV_per_atom": 0, "cohesive_energy_eV_per_atom": 2.78, "band_gap_eV": 2.48, "gap_is_direct": true, "least_direct_gap_eV": 2.48, "density_g_per_cm3": 2.85, "volume_Å3_per_atom": 7.14, "magnetic_order": "none", "dimensions_of_bonding": 3, "is_polar": false, "nearest_neighbours_Å": {"Fe–H": 1.55, "Mg–H": 2.25}, "neighbours": {"Mg": "12 H at 2.25 Å [MgH₁₂ cuboctahedron]", "Fe": "6 H at 1.55 Å [FeH₆ octahedron]", "H": "1 Fe at 1.55 Å and 4 Mg at 2.25 Å"}, "shortest_distances_of_other_pairs_Å": {"Mg–Fe": 2.75, "Mg–Mg": 3.18}, "lowest_mixture_of_other_formulas": [{"formula": "Mg2FeH5", "space_group": "P4/nmm", "share_of_atoms": 0.889, "formation_energy_eV_per_atom": -0.211, "structure_is_by_analogy": true}, {"formula": "H2", "share_of_atoms": 0.111}], "energy_above_that_mixture_meV_per_atom": -132}, "measured": ["Measured at an unlisted temperature: a = 6.430 Å (Didisheim et al., Inorganic Chemistry 23, 1953, 1984; COD 4344502). That crystal had deuterium in place of hydrogen. The relaxed volume is 3.3% smaller. In the measured cell, the relaxed fractional coordinates put every atom within 0.01 Å of its measured place.", "The measured enthalpy of formation is −0.267 eV per atom, from the van 't Hoff equation, taken here to be of the form with space group Fm-3m (quoted by Baran and Polański, Materials, 2020). A value from equilibria is for the temperatures at which they were measured, unless it has been carried over to 298 K.", "The measured bulk modulus is 75.4 GPa, by high-pressure X-ray diffraction, on a powder (George et al., International Journal of Hydrogen Energy, 2009).", "A measured enthalpy of formation is usually for about 298 K, and from the elements in their standard states. It includes zero-point motion and the heat that the compound and its elements take up from 0 K, which a calculated formation energy leaves out.", "Measured: density 2.72 g/cm³.", "Measured: formation enthalpy -232 kJ/mol (from the van 't Hoff equation).", "Measured: formation enthalpy -232.2 kJ/mol.", "Measured: formation enthalpy -247.2 kJ/mol.", "Measured: volume 7.38 Å³/atom (diffraction)."], "notes_on_the_results": {"notes": ["Through its 12 H, Mg shares faces with 6 Mg and 4 Fe, and corners with 12 Mg. Through its 6 H, Fe shares faces with 8 Mg.", "The formation energy is relative to hcp Mg, ferromagnetic bcc Fe and H₂ molecules.", "The relaxed crystal is itself among the listed phases, one from the Materials Project, and the Materials Project or the COD lists a sample in its space group.", "No moments survive from a start with parallel spins.", "The band gap is direct, at X. The valence bands are as high at W, to within 0.01 eV."]}, "run_times": {"relaxation_and_ground_state": ["r²SCAN single point, 2 runs (9 atoms): 3 s (9×9×9 k-mesh) and 5 s (5×5×5 k-mesh, spin-polarised) on 4 vCPUs (AMD EPYC).", "r²SCAN relaxation (9 atoms, 5×5×5 k-mesh, 8 steps): 7 s on 4 vCPUs (AMD EPYC).", "r²SCAN single point with band energies, 3 runs (9 atoms, 5×5×5 k-mesh): from 4 s (bands at 48 k-points) to 4 s (bands at 6 k-points) on 4 vCPUs (AMD EPYC), summing to 12 s.", "Together these used 1.8 vCPU-minutes."]}}